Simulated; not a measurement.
{"formula": "Hf3TaN", "space_group": "Pm-3m", "property": "surface energy and work function", "of": {"face": "(1 1 0)", "terminations": ["HfTaN, with 2 Hf at 1.57 Å beneath it as cut", "2 Hf, with HfTaN at 1.57 Å beneath it as cut"]}, "method": {"name": "r²SCAN on a slab", "program": "dft", "known_error": "In our r²SCAN tests, work functions were 0.2 eV too low on average and up to 0.7 (37 faces of 16 crystals), and five elements' mean surface energies within 21% of measurement; compounds' are untested."}, "notes": ["The surface stress is rough: in our test on one face of a metal, it went from 0.8 to 1.9 N/m with the mesh and the thickness.", "The cut breaks 21.5 Hf–Hf (3.14 Å), 21.5 Hf–Ta (3.14 Å) and 7.2 Hf–N (2.22 Å) bonds per nm², for the two new faces together.", "The slab's two sides differ, so its energy and stress are their means, and any pair of numbers is in the order of the terminations.", "The slab is bare and stoichiometric. A learned potential (PET-OMat) chose its cut and starting positions, from which r²SCAN relaxed it, with its middle held. A reconstruction may have been missed, and no other thickness was tried.", "The values leave out spin–orbit coupling."], "structure": {"cell": {"a": 4.44}, "sites": [["Hf", "3c", 0, 0.5, 0.5], ["Ta", "1a", 0, 0, 0], ["N", "1b", 0.5, 0.5, 0.5]], "relaxed_in": "r²SCAN", "starting_structure": "a calculated one from the Alexandria database", "slab": {"atoms": 25, "thickness_A": 15.7, "surface_cell": {"a": 4.44, "b": 6.28, "gamma": 90.0}}}, "values": {"mean_surface_energy_J_per_m2": 2.67, "work_function_eV": [3.16, 3.25], "mean_tensile_surface_stress_averaged_over_directions_N_per_m": 1.7, "outer_atoms_move_out_from_slab_middle_A": [{"Hf": -0.04, "Ta": -0.23, "N": -0.13}, {"Hf": -0.15}]}, "ground_state": {"method": "r²SCAN", "program": "dft", "energy_above_hull_meV_per_atom": 82, "magnetic_order": "none"}, "notes_on_the_results": {"notes": ["Another cut of this face gives 2.61 J/m²."]}, "run_times": {"this_property": ["The learned potential PET-OMat, first guess at the structure, which DFT may not use (5 atoms): 12 s on 4 vCPUs (AMD EPYC).", "The learned potential PET-OMat, screening and relaxations of candidate slabs, 3 runs (at most 112 atoms): from 28 s (1 face) to 2.9 min (7 faces) on 16 vCPUs, summing to 4.3 min.", "r²SCAN relaxation in a fixed cell (20 atoms, 81 k-points, cell with vacuum, 5 steps): 3.6 min on 4 vCPUs (Intel Xeon Platinum 8259CL).", "r²SCAN relaxation in a fixed cell, 4 runs (cell with vacuum): from 32 s (30 atoms, 36 k-points, 5 steps) to 88 s (60 atoms, 24 k-points, 5 steps) on 16 vCPUs (AMD EPYC), summing to 4.0 min.", "r²SCAN single point, 4 runs: from 16 s (5 atoms, 2,535 k-points) to 1.9 min (20 atoms, 169 k-points, cell with vacuum) on 4 vCPUs, summing to 4.3 min.", "r²SCAN single point, 5 runs: from 35 s (30 atoms, 81 k-points, cell with vacuum) to 1.7 min (60 atoms, 45 k-points, cell with vacuum) on 16 vCPUs (AMD EPYC), summing to 4.5 min.", "Together these used 4.0 vCPU-hours.", "These runs were for 5 cuts of its faces together."]}}